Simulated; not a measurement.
{"material": "amorphous SiO₂/largely crystalline HfO₂ with an oxide layer of 50% Dy and 50% V", "family": "dipole layers between amorphous silica and largely crystalline hafnia", "design": {"dopant": "Dy", "codopant": "V", "share": 50}, "added_cations_1e14_per_cm2": {"Dy": 3.63, "V": 3.63}, "method": "Learned potentials made this structure. NEP89 quenched the two films, and PET-MAD relaxed them, and then, with every mass set to 25 u, melted the middle of the stack at 5000 K, held it at 3200 K for 4.5 ps, cooled it to 1400 K in 9 ps and then to 100 K, and relaxed it. r²SCAN in our DFT code at 500 eV (PAW, Γ point, dipole correction) then relaxed it for up to 12 steps, towards 0.12 eV/Å. Atoms tagged 0 stayed where the potentials put them, and those tagged 2 moved as one body. The undoped stacks' and crystalline oxides' values were calculated beforehand in our DFT code, with the same PAW files. A threshold shift is the vacuum step of a blank, which is the same stack with a layer of HfO₂, less this stack's. The learned potential is poor for open 4f shells, so it melted Y in place of Dy, and only the DFT relaxation tells the two apart. There Dy is trivalent, with its 4f electrons held in the core, so their levels are left out of the gap.", "check_against_measurements": "This method missed its check: for six elements, differences between mean shifts were 0.32 V off, where 0.25 was allowed and predicting no change gives 0.44. That supports a large change's direction, and not its size. The other quantities are unchecked. Measured with Dy alone, in other stacks: about −0.25 V from a 1 nm cap, of which an unknown share reached the interface (Van Elshocht et al., Journal of Vacuum Science and Technology B 27, 209, 2009). No measured shift was compared for V.", "limits": "There is no silicon channel, gate metal or fixed charge, and the layer was put at the interface by hand. The potentials have no explicit long-range electrostatics. PET-MAD's energies favour large dipoles more than r²SCAN's do, so it probably exaggerates differences between layers. The slab's free faces can set its gap. The melt's height is fixed by an assumed volume for each oxide, which the added thickness mostly repeats.", "note": "This is one small glass. Its step scatters from glass to glass by 0.6 to 1.2 V, depending on the layer, so only the mean of many is a prediction. A state's shares are as our DFT code divides it among the atoms, and another division would give other shares.", "caution": "Some of these results are doubtful; see the notes after them.", "zero_of_the_shifts": "The blank only adds HfO₂ to HfO₂, which should shift nothing, yet its vacuum step lies 0.26 ± 0.05 V from that of the stack with no layer, for an unknown cause. So the zero of these shifts is unsure by about that much, and those from the blank were mostly more negative than the measured ones.", "threshold_shift_of_all_cells_V": {"mean": -0.297, "standard_error": 0.083, "cells": 126, "mean_from_the_stack_with_no_layer": -0.037}, "r2SCAN": {"vacuum_step_hafnia_less_silica_eV": -0.772, "slab_gap_eV": 1.233, "highest_filled_state_shares": {"Si": 0.0, "O": 0.92, "Hf": 0.05, "Dy": 0.03, "V": 0.0}, "lowest_empty_state_shares": {"Si": 0.01, "O": 0.27, "Hf": 0.0, "Dy": 0.01, "V": 0.7}, "threshold_shift_V": -1.202, "largest_force_left_eV_per_angstrom": 0.057, "dopants": {"Dy": {"effective_coordination_number": 6.01, "oxygen_bond_angstrom": 2.293, "share_of_its_oxygens_on_Si": 0.19, "share_of_its_oxygens_on_Hf": 0.57}, "V": {"effective_coordination_number": 4.03, "oxygen_bond_angstrom": 1.729, "share_of_its_oxygens_on_Si": 0.41, "share_of_its_oxygens_on_Hf": 0.29}}, "Si_O_Si_bridges": 43, "oxygens_on_one_Si": 9, "O_O_bonds": 0}, "structure_from_the_learned_potentials": {"cell_angstrom": [10.5, 10.5, 30.0], "elements": "Si Si O O O Si O Si Si O O Si O O Si O O O O O O Si O O Si Si Si Si O O O Si O O O O Si O Si O O O O O Si O O O Si O O Si O Si O O Si O O O Si O Si O O O O O Si O Si O O O O Hf O Hf O Hf O O Hf O Hf Hf O O Hf O O O Hf O Hf O Hf O O O Hf O Hf O Hf Hf O Hf O O O O O O O O O O O O Hf O O O O Hf Hf O O Hf O O O Hf Hf Hf O Hf O O Hf O O O Dy O O V O O O O O V O O O O O Dy V O Dy Dy V O O O", "tags": "011011000100011110110110101111011001110111111100100100111010000011000100212111112222122221121212211111221112212111212121221212121222212221112211111111111111111111111111", "positions_angstrom": [[5.265, 9.789, 6.381], [7.148, 6.02, 9.187], [1.619, 6.152, 13.548], [4.364, 3.748, 6.786], [9.48, 3.317, 10.892], [1.42, 4.784, 12.726], [2.082, 4.79, 7.437], [4.171, 7.804, 8.394], [0.012, 1.104, 7.108], [4.551, 9.95, 11.601], [4.382, 6.175, 8.114], [0.307, 8.926, 6.116], [2.952, 1.602, 7.591], [0.148, 2.563, 15.351], [9.323, 7.5, 11.262], [8.87, 2.141, 13.059], [9.106, 5.934, 10.76], [5.263, 8.869, 7.759], [1.034, 5.075, 11.182], [8.853, 0.38, 15.04], [6.665, 4.502, 8.907], [4.32, 8.354, 11.502], [1.793, 2.934, 9.319], [0.81, 10.486, 6.22], [2.184, 10.105, 14.259], [8.231, 9.89, 6.353], [1.532, 7.635, 12.918], [6.885, 7.825, 13.235], [2.799, 3.969, 12.687], [2.355, 0.312, 12.809], [0.596, 0.721, 8.606], [8.218, 2.982, 11.814], [8.364, 3.827, 14.957], [3.448, 6.298, 5.745], [4.139, 8.991, 5.455], [6.954, 8.913, 14.426], [3.458, 0.62, 11.658], [7.016, 2.519, 10.806], [2.056, 1.378, 8.924], [2.929, 7.937, 12.204], [9.312, 8.357, 9.913], [1.354, 8.715, 14.103], [6.458, 7.008, 10.107], [6.954, 6.381, 14.03], [10.147, 4.704, 10.46], [4.271, 1.935, 12.089], [1.498, 8.148, 5.325], [10.365, 4.466, 8.913], [9.627, 3.093, 14.2], [6.758, 9.815, 5.695], [2.825, 8.132, 7.536], [5.958, 3.344, 9.847], [8.307, 6.558, 8.206], [2.994, 7.885, 5.928], [4.015, 8.005, 9.963], [2.76, 0.68, 10.191], [4.282, 3.536, 12.231], [8.932, 0.849, 6.745], [8.2, 7.935, 12.319], [9.318, 9.075, 5.427], [3.603, 5.219, 7.006], [0.397, 2.699, 6.998], [4.455, 2.186, 7.393], [5.073, 0.924, 6.556], [4.833, 4.058, 10.787], [0.266, 7.712, 11.929], [5.297, 2.321, 8.792], [10.45, 8.149, 7.535], [1.056, 3.74, 8.106], [5.496, 7.763, 12.439], [9.045, 8.014, 8.364], [8.076, 9.159, 7.786], [2.012, 5.63, 24.615], [3.375, 2.289, 19.796], [9.008, 5.63, 24.611], [8.87, 8.521, 19.129], [0.213, 7.444, 18.907], [3.715, 6.072, 20.58], [7.661, 4.319, 12.541], [7.225, 0.763, 20.573], [9.001, 2.82, 24.671], [2.007, 0.379, 24.621], [0.259, 1.671, 24.249], [0.263, 0.418, 22.665], [9.307, 3.203, 19.457], [9.014, 9.509, 23.151], [9.013, 0.381, 24.623], [0.258, 3.144, 22.863], [3.76, 6.92, 24.247], [9.228, 2.168, 17.683], [5.588, 7.011, 20.57], [5.509, 8.069, 24.674], [7.238, 5.761, 20.035], [5.505, 0.379, 24.607], [1.863, 8.512, 19.183], [7.268, 0.412, 22.665], [2.011, 4.257, 23.144], [9.027, 4.519, 21.036], [2.017, 4.558, 20.978], [1.925, 1.724, 17.482], [5.222, 3.235, 19.526], [5.458, 9.681, 21.002], [9.005, 4.255, 23.145], [7.246, 5.666, 22.665], [0.184, 5.968, 20.519], [3.882, 0.546, 20.599], [8.986, 1.692, 20.858], [5.503, 4.259, 23.148], [2.012, 2.822, 24.672], [8.867, 6.996, 20.522], [2.01, 8.072, 24.673], [4.178, 10.27, 18.795], [0.676, 2.2, 19.802], [7.151, 2.478, 19.291], [7.264, 8.39, 22.862], [5.494, 1.728, 20.954], [5.505, 5.627, 24.626], [9.047, 9.647, 20.933], [3.748, 0.41, 22.66], [0.335, 4.642, 19.005], [5.51, 9.501, 23.144], [5.502, 2.82, 24.672], [1.911, 7.145, 20.76], [3.761, 8.386, 22.854], [7.213, 9.923, 19.105], [3.755, 1.67, 24.241], [1.972, 3.526, 18.968], [3.757, 3.134, 22.846], [5.48, 4.558, 21.009], [7.259, 6.919, 24.249], [0.263, 8.39, 22.852], [0.264, 5.667, 22.66], [7.252, 3.14, 22.852], [0.118, 0.497, 20.605], [0.263, 6.923, 24.243], [2.011, 9.508, 23.146], [3.764, 5.663, 22.663], [5.569, 8.547, 19.209], [3.365, 2.275, 15.244], [5.97, 4.889, 18.45], [7.255, 1.673, 24.243], [9.015, 8.07, 24.675], [3.56, 4.807, 18.977], [8.349, 4.735, 18.551], [10.293, 0.514, 16.829], [1.442, 0.482, 15.34], [0.144, 4.056, 13.375], [7.684, 9.954, 15.705], [6.147, 4.504, 15.664], [3.666, 9.686, 14.914], [3.729, 6.716, 15.729], [8.675, 9.27, 16.979], [5.279, 4.087, 13.382], [6.806, 4.69, 14.084], [7.213, 7.409, 18.676], [2.348, 8.738, 17.129], [2.182, 4.092, 16.786], [6.557, 0.61, 16.279], [4.998, 2.707, 17.495], [4.368, 4.906, 16.894], [1.91, 2.562, 15.984], [2.019, 9.953, 20.822], [4.418, 0.757, 16.804], [7.366, 3.353, 17.146], [3.687, 8.325, 16.158], [0.182, 9.982, 18.828], [5.099, 8.714, 16.991], [3.688, 7.59, 19.086]]}, "structure_after_r2SCAN": {"cell_angstrom": [10.5, 10.5, 30.0], "elements": "Si Si O O O Si O Si Si O O Si O O Si O O O O O O Si O O Si Si Si Si O O O Si O O O O Si O Si O O O O O Si O O O Si O O Si O Si O O Si O O O Si O Si O O O O O Si O Si O O O O Hf O Hf O Hf O O Hf O Hf Hf O O Hf O O O Hf O Hf O Hf O O O Hf O Hf O Hf Hf O Hf O O O O O O O O O O O O Hf O O O O Hf Hf O O Hf O O O Hf Hf Hf O Hf O O Hf O O O Dy O O V O O O O O V O O O O O Dy V O Dy Dy V O O O", "tags": "011011000100011110110110101111011001110111111100100100111010000011000100212111112222122221121212211111221112212111212121221212121222212221112211111111111111111111111111", "positions_angstrom": [[5.265, 9.789, 6.381], [7.253, 5.987, 9.294], [1.425, 6.033, 13.587], [4.364, 3.748, 6.786], [9.27, 3.251, 10.858], [1.205, 4.655, 12.79], [2.082, 4.79, 7.437], [4.171, 7.804, 8.394], [0.012, 1.104, 7.108], [4.309, 9.822, 11.765], [4.382, 6.175, 8.114], [0.307, 8.926, 6.116], [2.952, 1.602, 7.591], [-0.249, 2.388, 15.471], [9.023, 7.409, 11.252], [8.666, 2.068, 13.068], [8.792, 5.828, 10.604], [5.263, 8.869, 7.759], [0.734, 5.005, 11.282], [8.416, 0.303, 15.116], [6.665, 4.502, 8.907], [4.06, 8.245, 11.525], [1.79, 2.935, 9.319], [0.81, 10.486, 6.22], [1.855, 10.002, 14.272], [8.231, 9.89, 6.353], [1.265, 7.482, 12.894], [6.579, 7.676, 13.239], [2.61, 3.896, 12.622], [2.13, 0.268, 12.86], [0.596, 0.721, 8.606], [8.036, 2.966, 11.858], [8.06, 3.698, 15.012], [3.448, 6.298, 5.745], [4.139, 8.991, 5.455], [6.595, 8.823, 14.372], [3.274, 0.546, 11.733], [6.829, 2.526, 10.868], [2.056, 1.378, 8.924], [2.602, 7.8, 12.068], [9.234, 8.31, 9.942], [1.068, 8.602, 14.026], [6.422, 7.012, 10.054], [6.715, 6.287, 14.114], [9.952, 4.619, 10.426], [4.108, 1.863, 12.116], [1.498, 8.148, 5.325], [10.365, 4.466, 8.913], [9.351, 2.985, 14.268], [6.758, 9.815, 5.695], [2.825, 8.132, 7.536], [5.876, 3.384, 9.844], [8.307, 6.558, 8.206], [2.994, 7.885, 5.928], [3.928, 8.015, 9.948], [2.682, 0.649, 10.218], [4.103, 3.469, 12.177], [8.932, 0.849, 6.745], [7.885, 7.81, 12.298], [9.318, 9.075, 5.427], [3.603, 5.219, 7.006], [0.397, 2.699, 6.998], [4.455, 2.186, 7.393], [5.073, 0.924, 6.556], [4.659, 4.016, 10.738], [-0.074, 7.454, 12.008], [5.297, 2.321, 8.792], [10.45, 8.149, 7.535], [1.056, 3.74, 8.106], [5.19, 7.539, 12.44], [9.045, 8.014, 8.364], [8.076, 9.159, 7.786], [1.506, 5.355, 24.665], [2.91, 2.026, 19.823], [8.502, 5.355, 24.662], [8.384, 8.27, 19.17], [-0.275, 7.183, 18.954], [3.238, 5.808, 20.629], [7.549, 4.313, 12.611], [6.736, 0.499, 20.628], [8.495, 2.546, 24.721], [1.5, 0.104, 24.671], [-0.247, 1.396, 24.299], [-0.244, 0.143, 22.716], [8.83, 2.937, 19.524], [8.508, 9.234, 23.202], [8.506, 0.106, 24.673], [-0.248, 2.869, 22.913], [3.254, 6.645, 24.298], [8.767, 1.918, 17.739], [5.099, 6.751, 20.611], [5.003, 7.795, 24.725], [6.76, 5.509, 20.072], [4.999, 0.104, 24.658], [1.376, 8.245, 19.233], [6.761, 0.138, 22.715], [1.504, 3.982, 23.194], [8.519, 4.27, 21.083], [1.533, 4.286, 21.017], [1.514, 1.463, 17.536], [4.754, 2.971, 19.579], [4.952, 9.419, 21.048], [8.499, 3.98, 23.196], [6.74, 5.391, 22.715], [-0.314, 5.721, 20.574], [3.389, 0.291, 20.657], [8.5, 1.424, 20.916], [4.996, 3.984, 23.198], [1.506, 2.547, 24.722], [8.38, 6.749, 20.562], [1.504, 7.797, 24.723], [3.676, 10.013, 18.852], [0.203, 1.928, 19.861], [6.676, 2.21, 19.34], [6.758, 8.115, 22.913], [5.004, 1.464, 21.003], [4.999, 5.353, 24.676], [8.546, 9.386, 20.973], [3.242, 0.136, 22.71], [-0.156, 4.386, 19.074], [5.004, 9.226, 23.194], [4.996, 2.545, 24.722], [1.425, 6.882, 20.805], [3.255, 8.111, 22.905], [6.718, 9.668, 19.148], [3.248, 1.395, 24.291], [1.494, 3.288, 19.061], [3.251, 2.859, 22.897], [4.99, 4.298, 21.054], [6.753, 6.644, 24.299], [-0.244, 8.115, 22.903], [-0.242, 5.392, 22.71], [6.746, 2.865, 22.903], [-0.376, 0.225, 20.654], [-0.244, 6.648, 24.293], [1.505, 9.233, 23.196], [3.258, 5.388, 22.714], [5.077, 8.29, 19.261], [2.962, 2.094, 15.313], [5.505, 4.647, 18.488], [6.749, 1.398, 24.294], [8.509, 7.795, 24.725], [3.111, 4.54, 19.028], [7.872, 4.466, 18.6], [9.872, 0.303, 16.872], [1.018, 0.319, 15.333], [-0.005, 3.883, 13.514], [7.256, 9.817, 15.721], [5.799, 4.368, 15.682], [3.274, 9.533, 15.018], [3.32, 6.494, 15.783], [8.211, 9.088, 16.982], [5.113, 4.005, 13.322], [6.565, 4.586, 14.155], [6.731, 7.158, 18.717], [1.872, 8.48, 17.162], [1.744, 3.867, 16.88], [6.079, 0.397, 16.322], [4.579, 2.489, 17.52], [3.943, 4.655, 16.944], [1.507, 2.348, 16.064], [1.523, 9.688, 20.864], [3.954, 0.527, 16.889], [6.914, 3.104, 17.195], [3.234, 8.099, 16.207], [-0.309, 9.721, 18.865], [4.63, 8.488, 17.06], [3.199, 7.313, 19.122]]}, "notes_on_the_results": {"known_limit": "Where our DFT code holds a lanthanide's 4f shell in the core, it uses pslibrary's PAW files with an added f projector. That projector was set by agreement with VASP, so a repeat in VASP isn't wholly independent. "}, "run_times": ["melt and quench of 2 cells with the learned potential PET-MAD, 64 runs (168 atoms): 2,543 to 5,725 s each on 4 vCPUs (AMD EPYC, Intel Xeon).", "r²SCAN relaxation in our DFT code, 128 runs (168 atoms): 115 to 1,198 s each on 16 vCPUs (AMD EPYC, Intel Xeon).", "HSE06 single point in our DFT code, 4 runs (168 atoms): 693 to 1,513 s each on 16 vCPUs (AMD EPYC, Intel Xeon)."]}